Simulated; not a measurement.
{"formula": "Li3PuTi2Se6", "space_group": "C2/m", "property": "magnetic ground state among collinear orders", "method": {"name": "r²SCAN", "program": "dft", "known_error": "On compounds of Ce, Yb and the actinides in our tests, it told rightly whether a magnet has a net moment or is an antiferromagnet in 29 of 41, and gave moments to 30 of 43 that have no magnetic order."}, "notes": ["The moments are spins alone, and a site's is that within a sphere whose radius is about 0.4 of its atom's shortest bond.", "A label such as Se1 counts that element's sites, in the structure's order.", "The values with spin–orbit coupling rest on a further run, with no atom moved and the spins started along c. All the others leave it out. A small change in an actinide's spin doesn't show that the coupling matters little.", "The polarisation is averaged over about 0.1 eV.", "A partly filled 5f shell has several states in r²SCAN, and a calculation can end in one that is up to 0.1 eV per atom above the lowest, with another gap and another ranking of the magnetic orders.", "The moments on plutonium are the spins alone, without the orbital moment, which opposes the spin and is usually as large or larger. The real moments on plutonium, and their order, may be quite different, or they may vanish. With five 5f electrons plutonium's real moment is about 1 μB at most, and with six it is zero, so a larger spin here doesn't mean a larger real moment.", "Without a U, r²SCAN can turn an insulating sulfide or selenide with moments into a metal, as r²SCAN did GaV₄S₈ in our tests, though most such metals had no gap in HSE06 either.", "r²SCAN can give a metal moments that are too large, or that the real one lacks, and can choose the wrong order."], "caution": "Some of these results are doubtful; see the notes after them.", "structure": {"cell": {"a": 6.672, "b": 11.669, "c": 6.804, "beta": 109.35}, "sites": [["Li", "2a", 0, 0, 0], ["Li", "4g", 0, 0.336, 0], ["Pu", "2d", 0, 0.5, 0.5], ["Ti", "4h", 0, 0.1647, 0.5], ["Se", "4i", 0.2243, 0, 0.7457], ["Se", "8j", 0.2436, 0.1807, 0.2607]], "relaxed_in": "r²SCAN", "starting_structure": "a calculated one from the Alexandria database"}, "values": {"magnetic_order": "ferromagnetic", "kind_of_order_is_decided_in_this_method": false, "net_moment_μB_per_formula_unit": 7.0, "magnetisation_T": 0.33, "site_moments_μB": {"Pu": 4.8, "Ti": 0.87, "Se1": -0.05, "Se2": -0.05}, "spin_polarisation_at_fermi_level_percent": 100, "whole_band_gap_of_the_insulating_spin_eV": 1.65, "with_spin_orbit": {"sizes_of_spin_moments_μB": {"Pu": 4.49, "Ti": 0.93}, "net_spin_moment_μB_per_formula_unit": 6.84}, "without_it_on_the_same_k_points": {"sizes_of_spin_moments_μB": {"Pu": 4.8, "Ti": 0.87}, "net_spin_moment_μB_per_formula_unit": 7.0}, "list_of_orders": [{"order": "parallel spins", "energy_meV_per_magnetic_atom": 0}, {"order": "spins opposed in none of the Ti–Ti pairs at 3.85 Å, all at 6.82 Å and all of the Pu–Pu pairs at 6.84 Å", "energy_meV_per_magnetic_atom": 0.6}, {"order": "spins opposed in half of the Ti–Ti pairs at 3.85 Å, half at 6.82 Å and all of the Pu–Pu pairs at 6.84 Å", "energy_meV_per_magnetic_atom": 14.9}, {"order": "spins opposed in all of the Ti–Ti pairs at 3.85 Å, none at 6.82 Å and all of the Pu–Pu pairs at 6.84 Å", "energy_meV_per_magnetic_atom": 23}, {"order": "Pu opposed to Ti", "energy_meV_per_magnetic_atom": 55}]}, "ground_state": {"method": "r²SCAN", "program": "dft", "energy_above_hull_meV_per_atom": 33}, "notes_on_the_results": {"notes": ["By their coarse meshes of k-points, the list's energies can be several meV off.", "The magnetic order is undecided, since the lowest states are too close to rank with confidence. One of them has opposed spins and no net moment, and the values are for another.", "This is the lowest state found from 15 collinear starts. The list's distances and energies, per Pu or Ti atom, are from rougher runs with fewer k-points, on the structure relaxed from parallel spins. With the two compared states relaxed and with the full k-points, the best other state lies 0.3 meV per Pu or Ti atom higher. The list leaves out further states, from +14.9 up.", "It is a half-metal, with its gap in the minority spin. r²SCAN puts the filled 5f levels of plutonium too high and the empty ones too low, which can close a gap, and then makes its magnetic order and spin polarisation unreliable.", "Spin–orbit coupling takes the ground state's density of states at the Fermi level from 0.17 to 0.12 per eV per atom."]}}